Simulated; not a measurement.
{"step": "SiBr2I2* → SiBr2I* + I*", "face": "Mo₅Si₃(110)", "about": "Part of a network of reactions for the thermal atomic layer deposition of Mo5Si3 on itself. The slab was cut from the crystal at rev-vdW-DF2's lattice (a = 9.661, c = 4.905 Å), and is 6.8 Å thick, with its lowest 39% of atoms held and Si outermost. In rev-vdW-DF2 it had the lowest surface energy of 18 endings of 3 low-index faces that aren't polar, each in its smallest cell, at chemical potentials midway between those of the film's equilibria with its two neighbouring solids. In rev-vdW-DF2's tests of this slab with Cl, CO and an adatom, a finer k-mesh than the energies' moved an energy of adsorption by up to 0.01 eV (0.7%), a wider cell (where the site was the same) by 0.010 eV (0.5%), and more held layers by 0.11 eV (5.8%), where the percentages are of those energies' mean size.", "method": "Plane-wave PAW DFT in our DFT code. rev-vdW-DF2 made the structures and vibrations, from starts that learned potentials proposed, and r²SCAN+rVV10, optB88-vdW and RPBE are single points on those structures. optB88-vdW is close kin to rev-vdW-DF2, so their agreement shows little, and RPBE has no dispersion, so it binds large fragments too weakly. A star marks what is adsorbed. Each fragment is alone in its cell on a clean face, where a film that grows is crowded and rough. Energies are electronic, with no zero-point energy unless they say so. The slab is Mo30Si24, with its lowest 21 atoms held, in a cell of 1.01 nm² by 25 Å, with a dipole correction. Its k-mesh is 2×2 shifted for structures and 3×3 for energies, which are extrapolated from a Gaussian smearing of 0.2 eV. Each energy had a search for lower electronic states. rev-vdW-DF2's also tested for a magnet, and the other methods have spin only where it found one. Wavenumbers are with the slab held still, so by the reduced mass the stretch of a bond to one of its atoms is too low, by up to about half where that atom is much the lighter. Reactants and products are each at their lowest found, and apart, from runs that aren't among those timed here. For a metal complex that any cycle doses, a whole silane, H2, O2, O3 and N2O, that is only among the forms in which it lands from the gas. Free molecules and solids were relaxed in rev-vdW-DF2 too, in cells and meshes of their own, and each method has one cutoff for them and the slab. Atoms count as bonded within 1.22 times the sum of their covalent radii plus 0.1 Å, and hollows of different stacking aren't told apart.", "search": "The learned potential PET-MAD began 18 scans and 40 guesses with the bonds half made, and refined the lowest, which it also tried at 24 other places. Another learned potential climbed from 32 copies of the lowest tops. DFT tried 4 of the lowest paths, and a lower one may exist. Moves between sites and conformers are taken to be faster than the step. One calculator jumped between all these structures, which is the likely cause of any warning on its trajectory's energy.", "known_errors": ["Against 15 barriers of small molecules on Ru, Rh, Ir and NiAl, derived from measurements (three are those of functionals that match molecular beams, one of them RPBE), the mean absolute error was 0.41 eV (46% of the mean size) in rev-vdW-DF2, 0.50 (55%) in r²SCAN+rVV10, 0.35 (39%) in optB88-vdW and 0.16 (18%) in RPBE. On average rev-vdW-DF2 put the 7 from the gas 0.56 eV (77%) too low, the 5 splittings on the surface 0.29 eV (31%) too low and the 3 recombinations 0.28 eV (22%) too high. In rev-vdW-DF2, 29 differences between them of over 0.2 eV (0.87 on average) were 58% off, and 86% had the right sign. So rev-vdW-DF2 missed our pass mark (0.2 eV and 25%, with differences under 50% off and 85% right in sign). RPBE met it. Trends between faces are barely tested. No measured case had a halogen, a precursor or a large ligand, or was on Mo or a silicide.", "A random 162 steps were searched again on PET-MAD alone, about three times as hard and from another seed. In rev-vdW-DF2 its top was over 0.1 eV lower (about 14% of a typical barrier) in 24, and that much higher in 11. Only 10 of the lower ones were converged saddles that lead to the products, and those were at most 0.5 eV lower.", "As a test of the program alone, VASP made r²SCAN+rVV10 single points on the same structures for 1099 steps of smaller fragments without spin. Its barriers differed from our DFT code's by a mean 0.004 eV (0.6% of their mean size), and by at most 0.03."], "outcome": "The top is a saddle that was converged on DFT's forces, with a negative curvature along its mode. DFT relaxations from its two sides gave the structures before and after it. Those could stop at 0.05 eV/Å, so either may be a shelf and no true minimum. It's the highest point of a path of several stages, not all of which DFT followed. The reactants are still whole on both sides of this saddle, so it only changes how they're bound. A further search went on from there towards the products, and its top lies 1.39 eV lower in rev-vdW-DF2.", "reaction_energy_eV": {"rev-vdW-DF2": -0.47, "r²SCAN+rVV10": -0.38, "optB88-vdW": -0.48, "RPBE": -0.27, "range": "0.21 eV, 52% of their mean size (0.10 eV without RPBE)", "signs": "agree"}, "in_rev-vdW-DF2": {"apart": {"SiBr2I2*": "Si to 1 Si; I to 2 Mo (×2)", "SiBr2I*": "Si to 1 Si; Br to 2 Mo; I to 2 Mo", "I*": "I to 2 Mo"}, "along_the_path": {"before": {"eV_against_the_top_on_the_structures_mesh": -0.05, "parting_Si2–I4_Å": 2.69, "bonded": "I to 2 Mo"}, "top": {"eV_against_the_top_on_the_structures_mesh": 0.0, "parting_Si2–I4_Å": 2.88, "bonded": "I to 2 Mo"}, "after": {"eV_against_the_top_on_the_structures_mesh": -1.67, "parting_Si2–I4_Å": 2.8, "bonded": "Si to 1 Si; Br to 2 Mo; I to 2 Mo"}}, "at_the_top": {"bonds_to_the_slab_Å": {"I4–Mo(s)": [2.78, 2.79]}, "own_bonds_Å": {"Br1–Si2": 2.25, "Si2–Br3": 2.29, "Si2–I4": 2.88, "Si2–I5": 2.5}, "bader_charge_e": -0.29, "bader_charges_e": {"Br1": -0.6, "Si2": 1.49, "Br3": -0.6, "I4": -0.21, "I5": -0.37}, "work_function_eV": {"clean": 4.92, "with_it": 4.86}, "d_band_centre_of_the_bonded_atoms_when_clean_eV": -0.32, "largest_move_of_a_slab_atom_Å": 0.13, "wavenumbers_cm-1": "25i 9 15 22 31 36 54 72 79 87 120 126 289 363 406", "structure_Å": "Br1 0.00 0.00 5.00; Si2 1.14 0.49 3.12; Br3 2.20 -1.42 2.43; I4 -0.81 1.88 1.52; I5 2.86 2.23 3.62; Mo(s) 0.29 2.74 -0.88; Mo(s) -1.59 0.72 -0.89"}}, "run_times": ["a search for a fragment's poses with the learned potential PET-MAD (59 atoms): 517 s on 16 vCPUs (AMD EPYC).", "a search for a step's saddles with the learned potential PET-MAD, 2 runs (59 atoms): 713 to 1,026 s each on 16 vCPUs (AMD EPYC, Intel Xeon).", "rev-vdW-DF2 search for a saddle and its ends in our DFT code, with the learned potential PET-MAD choosing the steps, 3 runs (59 atoms): 404 to 1,115 s each on 16 vCPUs (AMD EPYC, Intel Xeon).", "rev-vdW-DF2 relaxation of a slab in our DFT code (54 atoms): 20 s on 16 vCPUs (AMD EPYC).", "rev-vdW-DF2 single point on a slab in our DFT code, with a search for lower electronic states, 3 runs (54 to 59 atoms): 17 to 282 s each on 16 vCPUs (AMD EPYC, Intel Xeon).", "r²SCAN+rVV10 single point on a slab in our DFT code, with a search for lower electronic states, 2 runs (54 to 59 atoms): 51 to 116 s each on 16 vCPUs (AMD EPYC).", "optB88-vdW single point on a slab in our DFT code, with a search for lower electronic states, 2 runs (54 to 59 atoms): 26 to 41 s each on 16 vCPUs (AMD EPYC, Intel Xeon).", "RPBE single point on a slab in our DFT code, with a search for lower electronic states, 2 runs (54 to 59 atoms): 28 to 41 s each on 16 vCPUs (Intel Xeon).", "searches for saddles and their ends with a learned potential, and not DFT (59 atoms): 30 s on one shared H100.", "rev-vdW-DF2 force constants of an adsorbate by finite differences in our DFT code (59 atoms): 860 s on 16 vCPUs (Intel Xeon)."]}